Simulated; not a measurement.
{"formula": "InP", "space_group": "F-43m", "property": "point defect", "of": {"defect": "O on P's site"}, "method": {"name": "HSE06 supercell at one k-point, with the atoms relaxed from where r²SCAN+rVV10 left them after a search in PBEsol, and corrected for its size, with r²SCAN+rVV10's changes of energy in a larger supercell of 128 atoms", "program": "VASP 6.6.1, with our DFT code for the band gap and the permittivities, our DFT code for the step to the valence-band top, and pydefect 0.10.1 for the correction", "known_error": "Twenty donors' levels were 0.13 eV from measured ones on average, but the eight deeper than 0.1 eV were 0.3 off and the worst 1.2; those tests had no larger supercell and no relaxation in the hybrid. Any check of this hybrid's levels against measurement, here or in the notes, used r²SCAN's step from the supercell's highest filled level to the valence-band top. None was repeated with the hybrid's own step, which is used here. That step is calculated in our DFT code, and is taken to be the same in VASP."}, "notes": ["Charges from +1 to −3 were calculated, in a supercell of 54 atoms whose images lie 12.5 Å apart. There, at one mean-value k-point, away from Γ, VASP relaxed 18 defect structures with PBEsol, and then, with r²SCAN+rVV10, the best at each charge that the defect held. A relaxation stops, often at its first step in the second functional, once it is predicted to gain under 4 meV more in the first or 8 meV in the second, and that gain is counted. One that runs out of steps may have up to 50 meV left. The size correction (after Kumagai and Oba) uses a static permittivity of 12.5.", "Only the nearest neighbours are listed, so longer bonds may be left out."], "caution": "Some of these results are doubtful; see the notes after them.", "values": {"host_band_gap_eV": 1.42, "stable_charges": [1, 0, -1], "transition_levels": [{"charges": "+1/0", "above_valence_band_eV": 1.08, "below_conduction_band_eV": 0.34}, {"charges": "0/-1", "above_valence_band_eV": 1.41, "below_conduction_band_eV": 0.0}], "capture_of_a_carrier": {"charge_before": 0, "captures": "hole", "zero_phonon_line_eV": 1.08, "relaxation_energy_eV": 0.16, "mean_phonon_energy_meV": 26, "huang_rhys_factor": null, "classical_barrier_to_nonradiative_capture_eV": null, "emission_peak_if_radiative_eV": 0.92, "emission_width_at_300_K_eV": 0.22}}, "structure": {"cell": {"a": 5.886}, "sites": [["In", "4a", 0, 0, 0], ["P", "4c", 0.25, 0.25, 0.25]], "relaxed_in": "r²SCAN+rVV10", "starting_structure": "a measured one from the Crystallography Open Database"}, "ground_state": {"method": "r²SCAN+rVV10", "program": "our DFT code", "energy_above_hull_meV_per_atom": 0, "magnetic_order": "none"}, "notes_on_the_results": {"notes": ["VASP then relaxed the perfect cell and five of the defect's structures in HSE06, on the same lattice but without dispersion forces. The perfect cell's atoms hardly moved. The valence-band top is the perfect cell's highest level, moved by HSE06's own step from its k-point to the true top, and the gap of 1.4 eV is HSE06's by our DFT code. The step from the perfect cell's highest filled level to the valence-band top is 0.14 eV, by two HSE06 runs in our DFT code on r²SCAN+rVV10's structures: the perfect supercell at its one k-point, and the crystal's own cell on a k-mesh. Having only one k-point shifts that level, usually downwards through the exact exchange, and counting the step from it cancels that error.", "With r²SCAN+rVV10, VASP also relaxed the states that are stable or nearly so in a larger supercell, of 128 atoms whose images lie 16.6 Å apart, and corrected them likewise. That changed their energies by −0.12 eV at +1, −0.03 eV at 0 and +0.05 eV at −1. HSE06 wasn't run in that cell, and its energies at those charges are given the same changes.", "As the Fermi level rises through the gap, the defect's charge goes from +1 to 0, then −1. (+1/0) lies 1.08 eV above the valence-band top and 0.34 eV below the conduction-band bottom. (0/−1) lies 1.41 eV above the valence-band top and 0.00 eV below the conduction-band bottom.", "Counting from the valence-band top, the study from r²SCAN+rVV10's energies, in the same gap, has (+1/0) at 0.99 eV; (0/−1) at 1.33 eV.", "At a charge of +1, it has 4 In at 2.35 to 2.41 Å, where P had 4 In at 2.55 Å. At a charge of 0, with one unpaired electron and 45% of the atoms' spin on four In, it has 4 In at 2.29 to 2.34 Å, where P had 4 In at 2.55 Å. At a charge of −1, it has 4 In at 2.25 to 2.29 Å, where P had 4 In at 2.55 Å.", "The defect's own relaxation in HSE06 gained 0.01 eV at +1, 0.01 eV at 0, 0.01 eV at −1, 0.05 eV at −2 and 0.02 eV at −3.", "At a charge of 0 the defect can capture a hole from the valence-band top, which frees 1.08 eV. The atoms then move, by 1.5 amu^½ Å in mass-weighted distance, and give 0.16 eV to phonons, so the emission peaks at 0.92 eV. Of that relaxation, 0.05 eV is the correction for the cell's size, mostly for the ions' polarisation beyond it. The motion and its forces are only those within the cell. By the forces that set off that motion, the phonons' mean energy is 26 meV. That makes the band 0.15 eV wide at half its height in the cold, and 0.22 eV at 300 K. The classical barrier to capture and the Huang–Rhys factor are too sensitive to the small forces that were left on the initial structure to be given. Any error in HSE06's gap passes into these energies. Stiff modes rule the phonons' mean energy, so a Huang–Rhys factor made from it would be a lower bound. In our one test, HSE06 put the emission of C in GaN 0.6 eV too low.", "The level (0/−1) lies so near the conduction-band bottom that the charge −1 may not be stable.", "The remaining notes are on the crystal's structure and ground state.", "At its size, the gap in r²SCAN+rVV10 is typically 20 to 40% too narrow, by our tests, and can be under half the real one."]}, "run_times": {"this_property": ["Our DFT code, r²SCAN single point, 2 runs (2 atoms): 2 s (6×6×6 k-mesh) and 3 s (9×9×9 k-mesh) on 4 vCPUs (Intel Xeon).", "Our DFT code, r²SCAN single point with band energies, 3 runs (2 atoms): from 4 s (7×7×7 k-mesh, bands at 4 k-points) to 7 s (6×6×6 k-mesh, bands at 45 k-points) on 4 vCPUs, summing to 17 s.", "Our DFT code, HSE06 single point with band energies (2 atoms, 7×7×7 k-mesh, bands at 2 k-points): 11 s on 16 vCPUs (AMD EPYC).", "Our DFT code, r²SCAN DFPT Γ-point phonons, permittivity and Born charges with their ground state (2 atoms, 432 k-points, 2,000-point k-mesh for the density and further k-points of its own for the field's response): 14 s on 4 vCPUs (AMD EPYC).", "pydefect, finite-size charge corrections, 29 runs: 2 to 3 s each on 4 vCPUs, summing to 65 s.", "Our DFT code, HSE06 single point of the perfect supercell for the step to the valence-band top (54 atoms, 1 k-point): 24 s on 16 vCPUs (Intel Xeon).", "Our DFT code, HSE06 single point with band edges for the step to the valence-band top (2 atoms, 576 k-points): 11 s on 16 vCPUs (Intel Xeon).", "Its runs, timed or not, include those on the perfect crystal, and the semilocal search for the defect's structures."]}}